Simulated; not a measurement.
{"material": "amorphous La₂Si₂O₇", "defect": "interstitial H", "method": "These results are calculated by density functional theory, in the hybrid HSE06 unless a key names another functional. The film is modelled by 6 periodic cells, with no surface, which were chosen from 8 for a low energy, a wide gap and few dangling bonds. First the learned potential PET-MAD-S 1.6 quenched them from the melt at about 70 K/ps, with springs to keep hot anions from pairing. r²SCAN then aged each by keeping whichever of over 100 local disturbances lowered it, and r²SCAN+rVV10 relaxed it to zero stress. Plain r²SCAN then relaxed its atoms once more. Each site is a random hollow of a cell. The film only relaxes about the defect, and isn't melted or annealed with it, so an impurity that was there during growth may be bonded otherwise. The search can move the defect by a bond or more, and to another place at each charge. Our plane-wave PAW DFT code relaxed each charge at fixed volume and spin, first in r²SCAN (500 eV) from distorted starts and from the neighbouring charges' structures, and then in HSE06 (450 eV) from the best of those, at Γ. Spin–orbit coupling and zero-point motion are left out. Charged cells have Kumagai and Oba's correction, and vertical levels that of Gake et al., both in our own code, with the film's dielectric constants from perturbation theory in r²SCAN, at Γ in one to three of its cells. A carrier that is trapped away from the defect gets a point charge of its own, even in a neutral cell. With a distant carrier the correction is rough, and can be off by more than the error stated below.", "known_error": "In our tests, mostly on vacancies, H and main-group guests in oxides and nitrides, a site's thermodynamic level in HSE06 moved by 0.05 eV in VASP at the same structures (root mean square), by 0.2 in a cell four times as large, and by 0.2 with 60% more starts, which moved a mean of six sites by 0.1. Most hardly moved, and a few by 1 eV or more. Those starts moved HSE06's vertical levels by 0.4 eV, and formation energies in both HSE06 and r²SCAN by 0.2, apart from two sites in Si₃N₄. Where we compared them, HSE06's gaps of such cells lay from about 1.5 eV under measured ones (SiO₂ and AlN) to about 1 over (Nb₂O₅), so whether a level near an edge is in a real film's gap isn't settled.", "check_against_measurements": "In HSE06, eleven vertical levels in amorphous oxides were 0.9 eV from measured absorption, photoemission and detrapping energies (root mean square), which misses our bar of 0.6, though an absorption also has the attraction that these leave out. The error in a change was 1.2 eV, against 2.1 for predicting none. HSE06's thermodynamic levels in two silicate glasses failed against redox potentials in melts: under 80% of pairs were in order, and changes were worse than predicting none. A melt compensates each charge and these cells don't, and the errors follow the defect's charge, by about 1 eV for each unit.", "definitions": "A level is the Fermi level at which two relaxed charges are equal in energy, whatever barrier lies between them. A vertical level keeps the atoms of its first charge, and has no attraction between electron and hole. Each method's edges are its own highest filled and lowest empty levels of the same cell with nothing added. They can be tail states, and they and the film's own traps can lie on the miscoordinated atoms that a fast quench leaves. U is the level at which a charge gains an electron less that at which it loses one. It is given only at sites where every carrier is on or beside the defect, so its mean needn't be the difference of the mean levels. A carrier counts as spread if under about half of it lies in a sphere of 15 atoms' volume. So small a cell can't hold a shallow, hydrogen-like state. A state with no unpaired electron is spin-restricted. Each method has its own state of each charge, which is the lowest that it found, except that one with a spread carrier has to be 0.7 eV lower to count, and one with a carrier trapped elsewhere 0.5 eV. Charges that weren't tried can be lower, as the film itself can trap further carriers. A bond is any contact within 0.45 Å of the covalent radii's sum that no third atom bridges at over 80°. But two cations, or two anions, that have two N or O neighbours in common count as bonded only if they share a filled orbital near the gap. Formation energies have the Fermi level at the method's own valence edge, and exchange atoms with H₂ molecules. They leave out what the glass itself gained, where undoing the defect shows a gain. An atom's spin or share is that in its Voronoi cell. Where a state lists contacts between the film's cations, two that have an N or O neighbour in common appear only if they share a filled orbital near the gap. A real bond can be missing from that list.", "charges_tried": ["+1", "0", "−1"], "site": "1 of 6", "place_angstrom": [9.25, 8.42, 7.23], "the_host_cells_atoms_by_number_of_bonds_in_r2scan": {"La": {"6": 1, "7": 9, "8": 8, "9": 2}, "O": {"2": 4, "3": 41, "4": 25}, "Si": {"4": 20}}, "structure_before_relaxing_made_from_the_r2scan_host": {"lattice_angstrom": [[11.653, -0.298, -0.091], [-0.302, 11.568, 0.179], [-0.093, 0.178, 11.72]], "positions_angstrom": {"La1": [3.05, 7.36, 1.51], "La2": [6.47, 0.7, 4.07], "La3": [3.47, 11.09, 6.94], "La4": [6.36, 5.7, 11.92], "La5": [8.95, 8.42, 9.09], "La6": [4.01, 3.7, 6.88], "La7": [3.03, 3.12, 10.58], "La8": [7.84, 4.84, 3.77], "La9": [9.63, 1.43, 6.59], "La10": [5.71, 7.01, 6.27], "La11": [9.17, 8.69, 0.76], "La12": [8.57, 8.97, 4.64], "La13": [1.83, 1.69, 4.44], "La14": [5.5, 8.92, 10.52], "La15": [0.8, 5.25, 5.15], "La16": [1.0, 9.19, 10.08], "La17": [8.25, 2.03, 0.75], "La18": [0.55, 9.43, 4.1], "La19": [9.4, 4.16, 9.6], "La20": [11.39, 0.55, 10.9], "O21": [3.84, 5.47, 2.42], "O22": [8.76, 4.33, 6.16], "O23": [4.44, 1.96, 8.68], "O24": [2.73, 4.1, 4.5], "O25": [10.22, 10.45, 3.8], "O26": [8.05, 2.73, 8.0], "O27": [0.82, 5.03, 11.79], "O28": [10.61, 6.12, 10.33], "O29": [3.31, 9.56, 11.32], "O30": [4.71, 10.83, 9.09], "O31": [1.0, 10.98, 5.93], "O32": [3.72, 4.87, 9.14], "O33": [5.69, 11.17, 6.44], "O34": [7.97, -0.02, 8.05], "O35": [0.23, 3.85, 2.39], "O36": [10.78, 2.97, 7.98], "O37": [6.52, 0.99, 10.16], "O38": [7.56, 9.22, 2.39], "O39": [1.23, 7.6, 6.42], "O40": [7.45, 6.61, 2.19], "O41": [8.63, 6.14, 8.18], "O42": [8.06, 11.12, 5.7], "O43": [10.46, 9.49, 10.63], "O44": [6.14, 7.95, 4.11], "O45": [10.28, 7.98, 2.83], "O46": [1.17, 2.32, 9.37], "O47": [5.41, 7.98, 1.34], "O48": [3.39, 6.13, 6.46], "O49": [8.51, 0.49, 2.81], "O50": [10.4, 10.99, 7.6], "O51": [1.55, 3.96, 7.16], "O52": [1.65, 11.4, 3.25], "O53": [1.45, 2.31, 0.5], "O54": [10.66, 6.03, 1.2], "O55": [1.34, 11.13, 11.65], "O56": [3.66, 11.09, 1.59], "O57": [4.09, 11.18, 4.22], "O58": [7.81, 4.11, 11.17], "O59": [0.66, 1.55, 6.87], "O60": [7.17, 2.53, 5.49], "O61": [6.12, 1.41, 1.72], "O62": [10.69, 6.03, 6.61], "O63": [3.95, 0.71, 10.83], "O64": [10.16, -0.5, 1.01], "O65": [0.85, 6.93, 3.27], "O66": [4.82, 3.41, 0.33], "O67": [7.3, 9.07, 7.2], "O68": [8.18, 6.73, 5.61], "O69": [11.04, 1.25, 2.76], "O70": [9.22, 3.16, 2.77], "O71": [10.53, 2.89, 11.73], "O72": [5.28, 4.91, 4.62], "O73": [1.35, 10.97, 8.48], "O74": [6.67, 3.88, 2.0], "O75": [4.08, 6.75, 11.0], "O76": [11.21, 8.07, 8.29], "O77": [10.62, 8.46, 5.73], "O78": [5.19, 7.18, 8.74], "O79": [3.65, 8.7, 6.68], "O80": [7.6, 7.63, 10.94], "O81": [2.58, 7.3, 8.74], "O82": [3.49, 1.66, 5.88], "O83": [9.09, 1.1, 10.24], "O84": [4.41, 2.93, 3.01], "O85": [7.55, 10.25, 10.46], "O86": [6.26, 4.59, 7.09], "O87": [11.2, 2.86, 4.73], "O88": [2.76, 9.1, 3.09], "O89": [10.27, 5.47, 3.82], "O90": [0.98, 7.61, 11.83], "Si91": [9.04, 5.86, 6.67], "Si92": [5.41, 2.85, 1.72], "Si93": [0.38, 3.47, 0.78], "Si94": [0.31, 11.45, 7.35], "Si95": [5.01, 0.74, 9.56], "Si96": [6.53, 7.95, 2.53], "Si97": [10.01, -0.03, 2.56], "Si98": [7.11, 10.66, 6.96], "Si99": [7.39, 3.51, 6.77], "Si100": [7.89, 0.19, 9.69], "Si101": [11.33, 7.54, 6.81], "Si102": [3.9, 6.44, 9.42], "Si103": [0.68, 2.85, 7.93], "Si104": [2.75, 7.46, 7.09], "Si105": [-0.1, 6.41, 11.7], "Si106": [10.93, 6.48, 2.76], "Si107": [3.11, 10.69, 3.06], "Si108": [4.08, 4.46, 3.64], "Si109": [2.93, 11.05, 11.85], "Si110": [10.71, 2.8, 3.18], "H111": [9.25, 8.42, 7.23]}}, "gap_in_hse06_ev": 6.17, "gap_in_r2scan_ev": 4.92, "levels": [{"charges": "+1/0", "above_valence_edge_in_hse06_ev": 5.89, "below_conduction_edge_in_hse06_ev": 0.28, "above_valence_edge_in_r2scan_ev": 4.55, "notes_on_hse06": ["Here the spin changes on the atoms beside the H, and hardly on the H itself."]}, {"charges": "0/−1", "above_valence_edge_in_hse06_ev": 2.05, "below_conduction_edge_in_hse06_ev": 4.11, "above_valence_edge_in_r2scan_ev": 1.83, "notes_on_hse06": ["Here the spin changes on the atoms beside the H, and hardly on the H itself."]}, {"charges": "+1/−1", "above_valence_edge_in_hse06_ev": 3.97, "below_conduction_edge_in_hse06_ev": 2.19, "above_valence_edge_in_r2scan_ev": 3.19}], "vertical_levels": [{"from_charge": "0", "to_charge": "+1", "above_valence_edge_in_hse06_ev": 2.04, "below_conduction_edge_in_hse06_ev": 4.12}, {"from_charge": "0", "to_charge": "−1", "above_valence_edge_in_hse06_ev": 5.77, "below_conduction_edge_in_hse06_ev": 0.39}, {"from_charge": "−1", "to_charge": "0", "above_valence_edge_in_hse06_ev": 0.1, "below_conduction_edge_in_hse06_ev": 6.06}], "u_by_charge_in_hse06_ev": {"0": -3.84}, "states_in_hse06": [{"charge": "+1", "unpaired_electrons": 0, "carriers": "on or beside the defect", "lowest_of_the_charges_tried_at_fermi_levels": "below 3.97 eV", "formation_energy_in_hse06_ev": -3.43, "formation_energy_in_r2scan_ev": -2.61, "correction_included_in_hse06_ev": 0.13, "bonds_of_the_added_H": "O at 0.98 Å", "unpaired_electrons_tried_in_either_method": [0], "starts": {"HSE06": 2, "r²SCAN": 15}, "largest_force_ev_per_angstrom": 0.022, "relaxed_positions_of_atoms_that_moved_over_0.15_angstrom": {"La5": [8.93, 8.23, 9.19], "La9": [9.62, 1.58, 6.48], "La13": [2.18, 1.66, 4.22], "La20": [11.42, 0.6, 11.06], "O31": [1.18, 11.11, 5.8], "O33": [5.8, 11.03, 6.37], "O50": [10.55, 10.8, 7.24], "O52": [1.63, 11.33, 3.07], "O57": [3.99, 11.35, 4.15], "O67": [7.49, 9.07, 7.23], "Si94": [0.49, 11.51, 7.21], "H111": [10.4, 9.97, 6.73]}}, {"charge": "0", "unpaired_electrons": 1, "carriers": "on or beside the defect", "formation_energy_in_hse06_ev": 2.46, "formation_energy_in_r2scan_ev": 1.94, "bonds_of_the_added_H": "O at 1.04 Å", "shortest_new_or_shortened_unbridged_contacts_between_the_films_cations": ["La18–Si101 at 3.20 Å"], "atoms_with_most_spin": [{"atom": "Si101", "spin": 0.45, "from_the_added_atom_angstrom": 2.3, "bonds": "O at 1.60, O at 1.68, O at 1.74, O at 1.77, La at 3.20 Å"}, {"atom": "La18", "spin": 0.16, "from_the_added_atom_angstrom": 3.6, "bonds": "O at 2.39, O at 2.41, O at 2.43, O at 2.44, O at 2.53, O at 2.60, Si at 3.20 Å"}, {"atom": "O77", "spin": 0.12, "from_the_added_atom_angstrom": 1.0, "bonds": "H at 1.04, Si at 1.77, La at 2.46, La at 2.69 Å"}, {"atom": "O39", "spin": 0.11, "from_the_added_atom_angstrom": 3.8, "bonds": "Si at 1.64, Si at 1.74, La at 2.55 Å"}], "other_minima": [{"uncorrected_energy_over_this_in_hse06_ev": -0.48, "unpaired_electrons": 1, "carriers": "some trapped elsewhere in the film"}], "unpaired_electrons_tried_in_either_method": [1], "starts": {"HSE06": 3, "r²SCAN": 23}, "largest_force_ev_per_angstrom": 0.041, "relaxed_positions_of_atoms_that_moved_over_0.15_angstrom": {"La12": [8.42, 8.98, 4.57], "O27": [0.66, 5.07, 11.79], "O28": [10.48, 6.22, 10.38], "O33": [5.72, 11.43, 6.52], "O39": [1.25, 7.4, 6.48], "O45": [10.19, 8.0, 3.03], "O50": [10.47, 10.92, 7.45], "O54": [10.62, 6.23, 1.23], "O57": [4.21, 11.06, 4.22], "O62": [10.61, 6.28, 6.38], "O64": [10.29, -0.67, 1.12], "O67": [7.05, 9.11, 7.25], "O76": [11.42, 8.02, 8.32], "O77": [9.85, 8.7, 6.55], "Si101": [11.33, 7.75, 6.74], "H111": [10.08, 9.67, 6.86]}}, {"charge": "−1", "unpaired_electrons": 0, "lowest_of_the_charges_tried_at_fermi_levels": "above 3.97 eV", "formation_energy_in_hse06_ev": 4.51, "formation_energy_in_r2scan_ev": 3.77, "correction_included_in_hse06_ev": 0.11, "bonds_of_the_added_H": "Si at 1.71, La at 2.22, La at 2.63 Å", "other_minima": [{"uncorrected_energy_over_this_in_hse06_ev": 1.95, "unpaired_electrons": 0}], "unpaired_electrons_tried_in_either_method": [0], "starts": {"HSE06": 2, "r²SCAN": 15}, "largest_force_ev_per_angstrom": 0.027, "relaxed_positions_of_atoms_that_moved_over_0.15_angstrom": {"La18": [0.56, 9.5, 3.95], "O41": [8.49, 6.04, 8.28], "O45": [10.33, 8.02, 2.69], "O60": [7.3, 2.57, 5.43], "O67": [7.15, 9.09, 7.27], "O68": [8.0, 6.67, 5.54], "O77": [10.82, 8.41, 5.5], "Si91": [8.97, 6.06, 6.73], "H111": [9.31, 7.72, 6.96]}}]}